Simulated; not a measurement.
{"formula": "Y3Ge2Se", "space_group": "Immm", "property": "electric field gradients and quadrupole couplings", "method": {"name": "r²SCAN", "program": "dft", "known_error": "In our tests on 74 crystals, 83 quadrupole couplings of various elements lay typically 10% from the measured ones, and within 25% four times in five, though small ones can be far off."}, "notes": ["The gradients are for atoms at rest. Vzz is the tensor's principal value of largest size. A coupling is the size of eQVzz/h, for the isotope's tabulated quadrupole moment Q (Stone, IAEA, INDC(NDS)-0833, 2021). A site's number counts its element's sites in the structure's order."], "caution": "Some of these results are doubtful; see the notes after them.", "structure": {"cell": {"a": 4.072, "b": 5.84, "c": 12.612}, "sites": [["Y", "2a", 0, 0, 0], ["Y", "4i", 0, 0, 0.3313], ["Ge", "4j", 0.5, 0, 0.1642], ["Se", "2d", 0.5, 0, 0.5]], "relaxed_in": "r²SCAN", "starting_structure": "a calculated one from the Alexandria database"}, "values": {"sites": {"Y1": {"Vzz_1e21_V_per_m2": 5.3, "asymmetry": 0.09}, "Y2": {"Vzz_1e21_V_per_m2": -2.85, "asymmetry": 0.18}, "Ge": {"Vzz_1e21_V_per_m2": 3.59, "asymmetry": 0.56, "Vzz_axis": "along a", "isotope": "73Ge", "quadrupole_coupling_size_MHz": 17.0, "highest_NQR_line_MHz": 2.76}, "Se": {"Vzz_1e21_V_per_m2": -1.5, "asymmetry": 0.07}}}, "ground_state": {"method": "r²SCAN", "program": "dft", "energy_above_hull_meV_per_atom": 62, "magnetic_order": "none"}, "notes_on_the_results": {"notes": ["By Löwdin's projections, Ge's p orbital along the axis of Vzz holds 1.05 electrons, and the two across it 1.12 each on average. These counts move charge from anions to cations, so they compare only between sites with like neighbours, and to about 0.03 electron. In our tests an imbalance of under 0.2 electron followed the gradient poorly.", "At Y1, Y2 and Se, a coarser mesh of k-points may change the gradient by up to a quarter, or by 0.04 × 10²¹ V/m² where it is small."]}, "run_times": {"this_property": ["r²SCAN single point with electric field gradients, 2 runs (6 atoms): 8 s (1,296 k-points) and 18 s (2,880 k-points) on 16 vCPUs (AMD EPYC).", "r²SCAN single point (6 atoms, 576 k-points): 25 s on 4 vCPUs (AMD EPYC).", "Together these used 8.6 vCPU-minutes."]}}